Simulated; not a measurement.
{"formula": "Ca2RhPtSn4", "space_group": "Amm2", "property": "relaxed structure and formation energy", "method": {"name": "r²SCAN", "program": "dft", "known_error": "On alloys and other crystals with few anions or none in our tests, it missed measured formation enthalpies by 0.05 eV per atom and volumes by 1.5% on average. Its competing phases and elements may have used any of our builds. Put on one zero, their energies agreed within 0.13 meV per atom in nine of ten, but about one magnetic run in fifty ended in another state."}, "notes": ["A learned potential took the relaxation's first steps, and DFT finished it. No distortion of lower symmetry was looked for, except any that an order of spins or orbitals brings, so the crystal may be unstable against one.", "The values with spin–orbit coupling rest on a further run, with no atom moved. All the others leave it out.", "The hull is built from a list of measured and predicted phases of these elements, in the same method. Most of those were relaxed by a learned potential and then loosely by DFT, which in a few left the potential's cell as it was.", "In our tests the cohesive energies of 22 transition metals missed by 0.4 eV per atom on average, and a compound carries its elements' errors in proportion.", "The states at the Fermi level are averaged over about 0.1 eV.", "A label such as Ca1 counts that element's sites, in the structure's order.", "The formation energy is relative to fcc Ca, fcc Rh, fcc Pt and grey Sn.", "Our list of phases has no other structure of this formula, so none was compared.", "r²SCAN puts grey tin, the reference for Sn, about 0.1 eV per atom too far below white tin, the metal (against the real difference in Mehl et al., arXiv:2010.07168). So a metal's formation energy can be about 0.1 eV too high for each Sn atom, as our fit to measured intermetallics also finds, with a wide scatter. That changes its energy above the hull only where elemental Sn is a competing phase."], "structure": {"cell": {"a": 7.573, "b": 4.359, "c": 10.965}, "sites": [["Ca", "2a", 0, 0, 0], ["Ca", "2b", 0.5, 0, 0.1346], ["Rh", "2a", 0, 0, 0.2754], ["Pt", "2b", 0.5, 0, 0.8575], ["Sn", "4c", 0.2006, 0, 0.7097], ["Sn", "4c", 0.2923, 0, 0.4212]], "relaxed_in": "r²SCAN", "before_relaxation": {"source": "a calculated one from the Open Quantum Materials Database", "space_group": "Amm2", "cell": {"a": 7.693, "b": 4.36, "c": 10.989}, "sites": [["Ca", "2a", 0, 0, 0], ["Ca", "2b", 0.5, 0, 0.1348], ["Rh", "2a", 0, 0, 0.278], ["Pt", "2b", 0.5, 0, 0.8562], ["Sn", "4c", 0.2003, 0, 0.7099], ["Sn", "4c", 0.2926, 0, 0.4235]]}}, "values": {"formation_energy_eV_per_atom": -0.737, "energy_above_hull_meV_per_atom": 0, "cohesive_energy_eV_per_atom": 4.28, "band_gap_eV": 0.0, "states_at_fermi_level_per_eV_per_atom": 0.36, "unenhanced_sommerfeld_coefficient_mJ_per_K2_per_mol_of_atoms": 0.85, "density_g_per_cm3": 7.83, "volume_Å3_per_atom": 22.62, "magnetic_order": "none", "formation_energy_with_spin_orbit_eV_per_atom": -0.728, "band_gap_with_spin_orbit_eV": 0.0, "states_at_fermi_level_with_spin_orbit_per_eV_per_atom": 0.35, "dimensions_of_bonding": 3, "is_polar": true, "nearest_neighbours_Å": {"Rh–Sn": 2.73, "Pt–Sn": 2.78, "Ca–Rh": 3.02, "Ca–Pt": 3.04}, "neighbours": {"Ca1": "3 Rh (1 at 3.02 and 2 at 3.29 Å) and 10 Sn (4 at 3.22, 4 at 3.51 and 2 at 3.53 Å)", "Ca2": "3 Pt (1 at 3.04 and 2 at 3.27 Å) and 10 Sn (4 at 3.25, 2 at 3.51 and 4 at 3.56 Å)", "Rh": "6 Sn (2 at 2.73 and 4 at 2.75 Å) and 3 Ca (1 at 3.02 and 2 at 3.29 Å)", "Pt": "6 Sn (4 at 2.78 and 2 at 2.79 Å) and 3 Ca (1 at 3.04 and 2 at 3.27 Å)", "Sn1": "2 Rh at 2.75 Å, 1 Pt at 2.79 Å, 4 Sn (1 at 3.04, 1 at 3.24 and 2 at 3.26 Å) and 5 Ca (2 at 3.25, 2 at 3.51 and 1 at 3.53 Å)", "Sn2": "1 Rh at 2.73 Å, 2 Pt at 2.78 Å, 4 Sn (1 at 3.14, 1 at 3.24 and 2 at 3.26 Å) and 5 Ca (2 at 3.22, 1 at 3.51 and 2 at 3.56 Å)"}, "lowest_mixture_of_other_formulas": [{"formula": "CaRhSn2", "space_group": "Cmcm", "share_of_atoms": 0.5, "formation_energy_eV_per_atom": -0.697, "structure_is_from": "the Materials Project"}, {"formula": "Ca2Pt3Sn5", "space_group": "Pnma", "share_of_atoms": 0.312, "formation_energy_eV_per_atom": -0.773, "structure_is_from": "the Materials Project"}, {"formula": "CaSn2", "space_group": "R-3m", "share_of_atoms": 0.094, "formation_energy_eV_per_atom": -0.548, "structure_is_by_analogy": true}, {"formula": "CaPtSn", "space_group": "Pnma", "share_of_atoms": 0.094, "formation_energy_eV_per_atom": -1.0, "structure_is_from": "the Materials Project"}], "energy_above_that_mixture_meV_per_atom": -1}, "notes_on_the_results": {"notes": ["The relaxed crystal is itself among the listed phases, one from OQMD.", "No lower state came from starting with parallel or opposed spins."]}, "run_times": {"relaxation_and_ground_state": ["The learned potential PET-MAD, first guess at the structure, which DFT may not use (8 atoms): 14 s on 4 vCPUs (AMD EPYC).", "r²SCAN single point, 5 runs (8 atoms): from 15 s (48 k-points, spin-polarised) to 34 s (540 k-points) on 4 vCPUs (AMD EPYC), summing to 1.9 min.", "r²SCAN single point, 4 runs (16 atoms, 96 k-points, spin-polarised, light settings): 19 to 25 s each on 16 vCPUs (AMD EPYC), summing to 86 s.", "r²SCAN relaxation, 2 runs (8 atoms, 5 steps): 13 s (240 k-points) and 20 s (540 k-points) on 16 vCPUs (AMD EPYC).", "r²SCAN single point with band energies (8 atoms, 240 k-points, bands at 244 k-points): 22 s on 16 vCPUs (AMD EPYC).", "r²SCAN single point with density of states (8 atoms, 108 k-points, 864-point k-mesh for the density of states): 35 s on 4 vCPUs (AMD EPYC).", "r²SCAN+SOC single point with density of states (8 atoms, 108 k-points, 864-point k-mesh for the density of states): 34 s on 16 vCPUs (AMD EPYC).", "Together these used 58 vCPU-minutes."]}}